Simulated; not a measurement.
{"formula": "C16H13NO7Zn", "space_group": "P-1", "property": "refractive index and optical absorption", "method": {"name": "r²SCAN+rVV10 by independent particles, moved to HSE06's gap, without excitons, local fields, phonons or spin–orbit coupling", "program": "dft", "known_error": "In our tests on 54 crystals with direct gaps over 1.2 eV, it missed the refractive index measured below the gap by 3% on average, while Abbe numbers were about a quarter too high, and absorption near the edge was often only half the measured."}, "notes": ["Local fields would lower the index and the absorption most for light polarised perpendicular to its chains.", "The onsets share the error of HSE06's gap. In our tests on 150 semiconductors to which it gave 1 to 4 eV, HSE06 missed the measured gap by 0.3 eV on average, and was up to about 1 eV too narrow in ionic ones.", "Coordinates of k are in the reciprocal axes of the conventional cell.", "The remaining notes are on the crystal's structure and ground state.", "The gap in r²SCAN+rVV10 is typically 20 to 30% too narrow, by our tests."], "structure": {"cell": {"a": 7.724, "b": 9.699, "c": 10.425, "alpha": 98.03, "beta": 94.03, "gamma": 113.55}, "sites": [["N", "2i", 0.1599, 0.3942, 0.1984], ["H", "2i", 0.0442, 0.5294, 0.3059], ["H", "2i", 0.0649, 0.1054, 0.8999], ["H", "2i", 0.1113, 0.8792, 0.2775], ["H", "2i", 0.1614, 0.1133, 0.7731], ["H", "2i", 0.1494, 0.6035, 0.1705], ["H", "2i", 0.1582, 0.4379, 0.5354], ["H", "2i", 0.2793, 0.9564, 0.0592], ["H", "2i", 0.2633, 0.4444, 0.8806], ["H", "2i", 0.3322, 0.9756, 0.3381], ["H", "2i", 0.3218, 0.2081, 0.2555], ["H", "2i", 0.4091, 0.6799, 0.2969], ["H", "2i", 0.4497, 0.1089, 0.8753], ["H", "2i", 0.4552, 0.3586, 0.9666], ["Zn", "2i", 0.1654, 0.8898, 0.5266], ["C", "2i", 0.0517, 0.2555, 0.1174], ["C", "2i", 0.0647, 0.4984, 0.2047], ["C", "2i", 0.1186, 0.5935, 0.8839], ["C", "2i", 0.1249, 0.7362, 0.934], ["C", "2i", 0.244, 0.1996, 0.5644], ["C", "2i", 0.2783, 0.8461, 0.0209], ["C", "2i", 0.2679, 0.5558, 0.9195], ["C", "2i", 0.296, 0.4721, 0.5925], ["C", "2i", 0.3421, 0.4373, 0.2656], ["C", "2i", 0.3409, 0.7429, 0.6142], ["C", "2i", 0.3634, 0.3638, 0.6169], ["C", "2i", 0.4098, 0.328, 0.2897], ["C", "2i", 0.4238, 0.6659, 0.0052], ["C", "2i", 0.4289, 0.809, 0.0561], ["C", "2i", 0.4101, 0.626, 0.6411], ["C", "2i", 0.4574, 0.5921, 0.312], ["O", "2i", 0.0843, 0.153, 0.8225], ["O", "2i", 0.1114, 0.1625, 0.4716], ["O", "2i", 0.0975, 0.1481, 0.0916], ["O", "2i", 0.1658, 0.6969, 0.5667], ["O", "2i", 0.2157, 0.8842, 0.3423], ["O", "2i", 0.2842, 0.1027, 0.6169], ["O", "2i", 0.4499, 0.8827, 0.635]], "relaxed_in": "r²SCAN+rVV10", "starting_structure": "a measured one from the Crystallography Open Database"}, "values": {"refractive_index_at_long_wavelengths": 1.83, "electronic_permittivity": 3.33, "refractive_index_at_589_nm": 1.89, "refractive_index_at_589_nm_by_polarisation": {"at 26° from c": 1.55, "at 8° from b": 1.99, "at 42° from a": 2.09}, "birefringence_at_long_wavelengths": 0.459, "birefringence_at_589_nm": 0.541, "abbe_number": 16, "onset_of_direct_absorption_at_1_per_μm_eV": 3.66, "onset_above_band_gap_eV": 0.07, "onset_of_direct_absorption_at_10_per_μm_eV": 3.93, "direct_absorption_at_589_nm_per_μm": 0, "efficiency_of_an_ideal_solar_cell_0.5_μm_thick_by_direct_absorption_percent": 0.6}, "ground_state": {"method": "r²SCAN+rVV10", "program": "dft", "energy_above_hull_meV_per_atom": 160, "magnetic_order": "none"}, "notes_on_the_results": {"notes": ["Every transition is moved up by 0.74 eV, which makes the least direct gap 3.66 eV, as in HSE06. The band gap in HSE06 is 3.60 eV, and without phonons nothing is absorbed between the two.", "The transition across r²SCAN+rVV10's least direct gap, at the zone-boundary point k = (0.5, 0, 0), is forbidden or nearly so: its Kane energy 2|p|²/m is under 0.01 eV. The first transition at that point whose mean Kane energy is 1 eV or more lies 0.29 eV higher.", "Some polarisation reaches 1 per μm at 3.66 eV, and at 4.10 eV all of them do, a spread of 0.44 eV. The first polarisation lies at 30° from a and the last at 29° from c, 88° apart.", "Up to 11 eV, the mean ε₂, smoothed by 0.1 eV, has peaks of 3.6 at 4.2 eV, 2.6 at 5.1 eV, 3.8 at 6.0 eV and 1.1 at 7.2 eV.", "The remaining notes are on the crystal's structure and ground state.", "Its volume ends 6% smaller than in the measured structure from which it began. The calculation leaves out thermal and zero-point expansion."]}, "run_times": {"this_property": ["HSE06 single point with band energies (76 atoms, 18 k-points, bands at 7 k-points): 1.8 min on 32 vCPUs (Intel Xeon).", "r²SCAN+rVV10 single point with independent-particle optics (76 atoms, 36 k-points, 312 bands, k·p interpolation between the k-points): 75 s on 16 vCPUs (AMD EPYC).", "r²SCAN+rVV10 single point with independent-particle optics (76 atoms, 36 k-points, 1 k-point for the optics, 104 empty bands): 57 s on 16 vCPUs (AMD EPYC).", "Together these used 91 vCPU-minutes."]}}